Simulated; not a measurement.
{"formula": "MgAgGa2", "space_group": "C2/c", "property": "orbital make-up of the electronic states", "method": {"name": "r²SCAN, with Löwdin's projections of the states", "program": "our DFT code", "known_error": "In our tests on 61 crystals, our DFT code and VASP agreed within 0.05 eV on a centre and 1 point on a share nine times in ten, but another choice of orbitals often changes a share by 10 to 60% of itself, and typically moves a centre by 0.1 eV, or by 0.3 for an early metal's d and 0.7 for a metal's p."}, "notes": ["Our DFT code projects the states on free atoms' orbitals, made orthogonal by Löwdin's method, and our own script averages over energy, so counts and shares are approximate.", "A shell's centre is the mean energy of the middle 80% of its filled states, over all its element's atoms, and its marks are the means around their 10% and 90% points. Its count includes its share of the bonds, so a formally empty shell has one too.", "Energies are from the Fermi level, and states are counted down to −12 eV, or −17 for Ga 4s and Ga 4p. A shell may have gaps between its marks, so its centre is a mean and needn't be a level. Weight in a distant band can pull a mark far out, and the centre too.", "Densities of states are of both spins, and are converged to about 5%, except beside narrow peaks and in dips. Those at the Fermi level are averaged over about 0.1 eV, so beside a steep edge they take in its tail.", "The rest of the states lies in shells that aren't named, such as most elements' outer s, or in no orbital, as between the atoms. Most metals' empty p shells aren't projected on, so their neighbours' counts and shares take in part of that weight."], "structure": {"cell": {"a": 5.087, "b": 12.406, "c": 5.475, "beta": 119.43}, "sites": [["Mg", "4e", 0, 0.1332, 0.25], ["Ag", "4e", 0, 0.7387, 0.25], ["Ga", "8f", 0.179, 0.4216, 0.1295]], "relaxed_in": "r²SCAN", "starting_structure": "a calculated one from the Alexandria database"}, "values": {"filled_shells": {"Ag 4d": {"electrons_per_atom": 9.8, "centre_eV": -5.77, "lower_mark_eV": -6.9, "upper_mark_eV": -4.6}, "Ga 4s": {"electrons_per_atom": 1.3, "centre_eV": -6.19, "lower_mark_eV": -9.7, "upper_mark_eV": -1.5}, "Ga 4p": {"electrons_per_atom": 2.4, "centre_eV": -3.59, "lower_mark_eV": -7.9, "upper_mark_eV": -0.7}}, "states_at_the_fermi_level_per_eV_per_atom": 0.3, "mean_states_per_eV_per_atom_in_ranges_from_the_fermi_level": {"−1.5 to 0 eV": 0.31, "−0.3 to 0 eV": 0.3, "0 to 0.3 eV": 0.31, "0 to 1.5 eV": 0.34}, "shares_at_the_fermi_level_percent": {"Ga 4p": 56, "Ga 4s": 17, "Ag 4d": 4, "the rest": 24}, "states_at_the_fermi_level_per_eV_per_atom_of_its_element": {"Ag 4d": 0.044, "Ga 4s": 0.099, "Ga 4p": 0.33}}, "ground_state": {"method": "r²SCAN", "program": "our DFT code", "energy_above_hull_meV_per_atom": 93, "magnetic_order": "none"}, "notes_on_the_results": {"notes": ["Within 1.5 eV of the Fermi level the density of states, per eV and atom and averaged over about 0.1 eV, is highest (0.39) at −1.35 eV. Within 1.5 eV of the Fermi level it is lowest (0.25) at −0.95 eV.", "The remaining notes are on the crystal's structure and ground state.", "Another structure of this formula, one from Alexandria in space group Fmmm, lies 35 meV per atom below the crystal."]}, "run_times": {"this_property": ["Our DFT code, r²SCAN single point with density of states (8 atoms, 8×8×8 k-mesh, 3,150-point k-mesh for the density of states): 61 s on 16 vCPUs (Intel Xeon)."]}}